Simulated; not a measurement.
{"formula": "Pb5Te4S", "space_group": "R-3m", "property": "refractive index and optical absorption", "method": {"name": "r²SCAN with spin–orbit coupling, by independent particles, with the shift that would give HSE06's gap without the coupling, and without excitons, local fields or phonons", "program": "dft"}, "notes": ["Optical spectrum by independent particles, in the DFT code with r²SCAN and spin–orbit coupling, on the structure that r²SCAN+rVV10 relaxed, without excitons, local fields or phonons. Each transition is smeared by 0.1 eV, which limits how well an onset is placed.", "The remaining notes are on the crystal's structure and ground state.", "The ground state's two gaps alone don't show whether spin–orbit coupling has inverted the bands.", "Without spin–orbit coupling, the gap in r²SCAN+rVV10 of a compound of Pb, Bi or Po can be far wider than the real one, as it is in PbTe and Bi₂Te₃.", "With spin–orbit coupling a gap in r²SCAN+rVV10 is usually too narrow, unless the bands are inverted, so it needn't be nearer the real one than the gap without."], "caution": "Some of these results are doubtful; see the notes after them.", "values": {"refractive_index_at_589_nm": null, "onset_of_direct_absorption_at_1_per_μm_eV": null}, "structure": {"cell": {"a": 4.512, "c": 55.154}, "sites": [["Pb", "3a", 0, 0, 0], ["Pb", "6c", 0, 0, 0.1946], ["Pb", "6c", 0, 0, 0.4026], ["Te", "6c", 0, 0, 0.1039], ["Te", "6c", 0, 0, 0.2987], ["S", "3b", 0, 0, 0.5]], "relaxed_in": "r²SCAN+rVV10", "starting_structure": "a calculated one from the Alexandria database"}, "ground_state": {"method": "r²SCAN+rVV10", "program": "dft", "energy_above_hull_meV_per_atom": 14, "magnetic_order": "none"}, "notes_on_the_results": {"notes": ["Since the unshifted direct gap with the coupling is so narrow, none of the figures in these notes is given as a value.", "Every transition is moved up by 0.11 eV, which without the coupling would make the least direct gap 1.02 eV, as in HSE06. The coupling narrows r²SCAN's least direct gap by 0.84 eV, to 0.07 eV, which the shift makes 0.17 eV. It narrows r²SCAN's band gap by 0.82 eV, and the same change turns the 0.99 eV in HSE06 into 0.17 eV.", "Averaged over polarisations, absorption reaches 1 per μm (10⁴ cm⁻¹) at 0.24 eV, which is 0.07 eV above the band gap of 0.17 eV, and 10 per μm at 0.97 eV. At 589 nm (2.10 eV) it is 84 per μm.", "The polarisations' onsets lie close together: their spread, from where one reaches 1 per μm to where all do, is 0.03 eV.", "Up to 7 eV, the mean ε₂, smoothed by 0.1 eV, has peaks of 7.4 at 0.3 eV and 45 at 2.2 eV.", "With the ions held, the mean permittivity is 34.30 in the static limit, for a long-wave index of 5.86 and a birefringence of 0.283. At 589 nm the mean refractive index is 5.58 (5.50 across c and 5.74 along c), with a birefringence of 0.242. That photon's energy lies above the direct gap, so the index there is the real part of a complex one, and can change fast with the wavelength. The mean index doesn't rise from 656 nm to 486, where it is 5.68 and 3.37, so it has no Abbe number.", "Sunlight (AM1.5G) offers 69.0 mA/cm² above the band gap of 0.17 eV, of which a film 500 nm thick on a mirror, with no reflection at its front, absorbs 68.2. With only the radiative loss of a perfect absorber with that gap, the film's efficiency would be 0.8%.", "Without the coupling, by the same functional and shift, absorption would reach 1 per μm at 1.24 eV, which is 0.25 eV above its band gap of 0.99 eV; at 589 nm the absorption would be 57 per μm and the index 7.01; the film's efficiency would be 25.4%.", "The shift exceeds the unshifted direct gap with the coupling, so the strength of the absorption near the edge is uncertain. With the coupling the unshifted direct gap is under 0.15 eV. In this sum one k-point at so narrow a gap stands for its whole cell of the mesh, or is missed, so the absorption near the edge and the permittivity can be out several times over."], "on_the_method": {"known_error": "Our tests don't cover a spectrum that fails its checks."}}, "run_times": {"this_property": ["r²SCAN single point, 2 runs (10 atoms): 7 s (25 k-points) and 15 s (128 k-points) on 4 vCPUs (Intel Xeon).", "r²SCAN single point with band energies (10 atoms, 100 k-points, bands at 58 k-points): 7 s on 16 vCPUs (Intel Xeon).", "r²SCAN single point with band energies (10 atoms, 100 k-points, bands at 28 k-points): 20 s on 4 vCPUs (Intel Xeon).", "HSE06 single point with band energies (10 atoms, 64 k-points, bands at 6 k-points): 59 s on 16 vCPUs (Intel Xeon).", "r²SCAN+SOC single point with band energies (10 atoms, 64 k-points, with a search for the band edges over many further k-points): 16 s on 16 vCPUs (Intel Xeon).", "r²SCAN+SOC ground state and band symmetries (10 atoms, 6×6×6 k-mesh): 75 s on 16 vCPUs (Intel Xeon).", "r²SCAN+SOC single point with independent-particle optics (10 atoms, 121 k-points, 3,267-point k-mesh for the optics, 254 bands): 9.6 min on 16 vCPUs (Intel Xeon).", "r²SCAN single point with independent-particle optics (10 atoms, 121 k-points, 3,267-point k-mesh for the optics, 127 bands): 2.0 min on 16 vCPUs (Intel Xeon).", "r²SCAN single point with independent-particle optics (10 atoms, 121 k-points, 127 bands, k·p interpolation between the k-points): 1.9 min on 4 vCPUs (Intel Xeon).", "Together these used 4.0 vCPU-hours."]}}